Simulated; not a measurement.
{"property": "capture of carriers at a defect's level", "host": "β-Ga₂O₃", "formula": "Ga2O3", "space_group": "C2/m", "defect": "In on a site of Ga next to an interstitial O", "symbol": "In_Ga–O_i", "level": "(0/-1)", "lies_on": "site 2 of Ga's 2 kinds (6 O at a mean 2.00 Å in the crystal)", "series": ["Capture at the levels of In_Ga–O_i in β-Ga₂O₃", "Capture at the (0/-1) level of In_Ga in β-Ga₂O₃, alone and with a neighbouring defect", "Capture at the (0/-1) level of O_i in β-Ga₂O₃, alone and with a neighbouring defect"], "method": "Every value is calculated by DFT, and not measured, in our plane-wave PAW DFT code. Each is under its method's name: the screened hybrid HSE06; DD-r²SCAN, which is r²SCAN with a share of 1/ε∞ = 0.265 of unscreened exact exchange; the middle-range hybrid HISS; or plain r²SCAN, whose gap is too narrow. The cell has 170 sites, on r²SCAN's lattice, with one mean-value k-point and smooth cutoffs centred on 510 eV (HSE06 and HISS) and 540 eV (DD-r²SCAN and r²SCAN). Each charge's start came from a search of many sites, shapes and spins in r²SCAN and HSE06, on an earlier build. HSE06 relaxed those starts. To find two states that a downhill path joins, one charge's structure is then given the other charge and relaxed. Each method relaxed both states at those spins, and followed each along the line through the minima, with closed shells kept unpolarised. Lower electronic states were searched for at both minima's structures, and not at the other points. The points take a looser SCF tolerance than the default, which moved a test's energy by under 0.2 meV. Where the carrier leaves its orbital on the defect, the difference of the two curves is extended as a straight line. Levels have Kumagai and Oba's correction (Phys. Rev. B 89, 195205), and count from that method's own band edges. The ions beyond the cell are added, as a second vibration that a point charge displaces, to the relaxation energies, Huang–Rhys factors, light, barriers and cross-sections. Cross-sections follow Alkauskas, Yan and Van de Walle (Phys. Rev. B 90, 075202), on each method's anharmonic curves. All take HSE06's electron–phonon coupling with the bands within 26 meV of the edge, uncorrected for the cell's charge, and a point charge's Sommerfeld factor at HSE06's harmonic mean mass. That analysis is by our own code. There is no spin–orbit coupling, dispersion term, vibrational entropy or narrowing of the gap by vibrations.", "lab_check": {"result": "This kind missed most of the marks that were set before it was compared with measurements. Only its levels passed. The figures are HSE06's, mostly for Si, Ge and GaN, and no gate oxide or silicon nitride was checked.", "levels": "Passed in HSE06 and DD-r²SCAN, and missed in the other two. 55 of 57 were found, and missed by 0.13 eV on average (10% of the gap), and by up to 0.67. DD-r²SCAN's missed by 0.13, HISS's by 0.18 and r²SCAN's by 0.28. Differences within a host missed by 0.14 eV, which is 90% of their mean size, though those over 0.2 eV had the right sign in 93% of pairs. The only three in oxides (Ga₂O₃ and ZnO) were all about 0.4 eV too shallow (34 to 71% of their depth). HSE06's gaps of GaN and AlN are 8% too narrow, and the other hybrids' 5 to 16% too wide. Oxides' gaps may be further off.", "relaxation_energies": "Missed. 20 were too large by 0.17 eV on average (53% of the measured mean), as an offset and not a factor, and the other hybrids' were larger still. In GaN about 0.07 eV of that comes from how the measured ones are defined. Changes within a host were good to 28%, and those over 0.1 eV had the right sign in 96% of pairs. Ten phonon energies were 37% too low, largely as they leave out the ions beyond the cell.", "light": "Missed. All 16 energies were too low, by 0.45 eV on average (17%; DD-r²SCAN's missed by 12% and HISS's by 11%) and by up to 1.3 in ZnO, though changes over 0.2 eV within a host all had the right sign. Ten widths in GaN were within 11% on average, but their order was unreliable.", "cross_sections": "Missed badly. 30 of 44 got a value. The 16 that release under three times their relaxation energy were off by a median factor of 10, and by up to 10⁵. The other 14 were off by a median factor of about 6,000, and by up to 10¹⁰ or more, nearly all too low, as were all 7 at attractive centres.", "barriers": "Missed. The cross-sections' own had a value for only 11, which missed by 0.02 eV on average, or as much as their size. Of the 16 classical barriers on the curves, 8 were under 0.1 eV, and the rest were 0.12 to 2.3 eV. So a high barrier or a small cross-section here doesn't show that the real capture is slow."}, "known_error": "A random sample, of 69 levels of 25 defects, was repeated in HSE06 in a cell about twice as large, at one k-point. In gaps over 2 eV the levels moved by 0.3% of the gap on average, the relaxation energies by 1.5% of their mean and the barriers by 5% of theirs. In narrower gaps those were 1.3%, 7% and 27%, the last mostly in a few cases. Cross-sections typically moved under twofold, but at worst by over 10⁵ (in Ge). By the later, fuller set of those repeats, about one in nine distances between the minima, and one in seven Huang–Rhys factors, moved by 10% or more. Searching 26 crossings in all coordinates changed their barriers by about 20% of their mean, and lowered 5 by over 0.1 eV. In a small cell, VASP's HSE06 repeated 172 sums of the two relaxation energies to 0.3% of their mean in the wider gaps, and to 0.5% in the narrower. In one more it ended in another electronic state, and was 55% higher. A barrier that rests on an extended curve is rough. Searching 61 defects again, with three times the random moves, found a lower state at 7 of their 183 stable charges (4%).", "definitions": "Q is the mass-weighted distance along the straight line from the higher charge's minimum (x = 0) to the lower's (x = 1). A charge's relaxation energy is its energy at the other's structure above its own minimum. Its phonon energy is from the cell's curvature along Q about that minimum, and its Huang–Rhys factor counts the phonons in its relaxation. A barrier on the curves is the least classical energy at which the two states meet, with the carrier at its band's edge. Tunnelling or a crossing off the line can make a real activation energy far lower, and a repulsive centre's field adds to it. Marcus's is (released − λ)²/4λ, for the mean relaxation energy λ, where the two are within twofold. A capture is inverted if it releases more than the final charge's relaxation energy. Light's energies are vertical ones, between the level and that band's edge. They're given where they lie in the gap and both charges keep the carrier on the defect, and don't show that it glows. A width is at half height, for a Gaussian. It takes one vibration along the line for all those in the cell, and so is narrower than they would give wherever soft and stiff ones both take part. A cross-section is for direct capture by many phonons alone, into one final structure, and is the coefficient over √(3kT/m), with the density-of-states mass. It leaves out capture through excited or hydrogen-like states, other vibrations, Auger capture and light, so a real one can be far larger. The carrier is taken to be in its band, though many oxides trap holes by themselves. A host's atom between the sites, with an empty site beside it, has sometimes just swung aside by about 1 Å, with its bonds whole. A small v is a vacancy.", "notes_with_values_in_HSE06_unless_they_name_another_method": ["In this host HSE06 traps a hole with no defect, about 0.24 eV from its band's edge. So a defect binds one only by as much as its level is deeper than that.", "Some of these results are doubtful; see the notes after them."], "band_gap_eV": {"HSE06": 4.21, "DD-r²SCAN": 5.54, "HISS": 5.39, "r²SCAN": 3.02}, "level_above_valence_band_eV": {"HSE06": 3.17, "DD-r²SCAN": 3.76, "HISS": 3.88, "r²SCAN": 2.1}, "distance_between_the_minima_u½Å": {"HSE06": 4.45, "DD-r²SCAN": 4.39, "HISS": 4.53, "r²SCAN": 4.47}, "longest_move_of_an_atom_Å": {"HSE06": 0.48, "DD-r²SCAN": 0.52, "HISS": 0.58, "r²SCAN": 0.41}, "part_of_each_relaxation_energy_from_ions_beyond_the_cell_eV": 0.3, "states": [{"charge": 0, "net_spin_μB": 0, "structure_in_HSE06": "One In lies on a 6-fold site of Ga, with 7 O at 2.07 to 2.28 Å. One O lies 0.95 Å from a 3-fold site of O, with 1 O at 1.49 Å, 1 Ga at 1.97 Å and 1 In at 2.28 Å. Those two atoms are 2.28 Å apart.", "relaxation_energy_eV": {"HSE06": 2.55, "DD-r²SCAN": 2.73, "HISS": 3.0, "r²SCAN": 1.94}, "phonon_energy_meV": {"HSE06": 52, "DD-r²SCAN": 54, "HISS": 56, "r²SCAN": 43}, "Huang_Rhys_factor": {"HSE06": 47.0, "DD-r²SCAN": 49.0, "HISS": 52.0, "r²SCAN": 42.0}}, {"charge": -1, "net_spin_μB": 1, "structure_in_HSE06": "One O lies between the sites, with 2 Ga at 2.02 to 2.10 Å, 2 O at 2.15 to 2.16 Å and 1 In at 2.29 Å. One In lies on a 6-fold site of Ga, with 7 O at 2.10 to 2.29 Å. Those two atoms are 2.29 Å apart.", "relaxation_is_a_rough_one_from_an_extended_curve_in": "HSE06, DD-r²SCAN, HISS and r²SCAN", "relaxation_energy_eV": {"HSE06": 3.6, "DD-r²SCAN": 3.83, "HISS": 4.17, "r²SCAN": 2.78}, "phonon_energy_meV": {"HSE06": 31, "DD-r²SCAN": 33, "HISS": 34, "r²SCAN": 30}, "Huang_Rhys_factor": {"HSE06": 110.0, "DD-r²SCAN": 110.0, "HISS": 120.0, "r²SCAN": 85.0}}], "electron_capture": {"reaction": "In_Ga–O_i(0) + e⁻ → In_Ga–O_i(-1)", "centre": "neutral", "energy_released_eV": {"HSE06": 1.04, "DD-r²SCAN": 1.78, "HISS": 1.51, "r²SCAN": 0.92}, "barrier_rests_on_an_extended_curve_in": "HSE06, DD-r²SCAN, HISS and r²SCAN", "barrier_on_the_curves_eV": {"DD-r²SCAN": "0.2 to 0.3, by where the extension begins", "HISS": "0.3 to 0.5, by where the extension begins", "r²SCAN": "0.2 to 0.4, by where the extension begins"}, "Marcus's_barrier_eV": {"HSE06": 0.34, "DD-r²SCAN": 0.17, "HISS": 0.3, "r²SCAN": 0.22}, "absorbed_light_that_frees_the_carrier_eV": {"HSE06": 3.58, "DD-r²SCAN": 4.51, "HISS": 4.51, "r²SCAN": 2.86}, "direct_multiphonon_cross_section_at_300_K_cm²": {"HSE06": 5.7e-24}, "in_HSE06": {"coupling_eV_per_u½Å": 0.0078, "coupling_taken_at": "In_Ga–O_i(-1)", "Sommerfeld_factor_at_300_K": 1.0, "coefficient_at_300_K_cm³_per_s": 1.3e-16, "cross_section_cm²": {"150 K": "under 1e-24", "450 K": 9.2e-22}, "its_activation_energy_near_300_K_eV": 0.37}}, "hole_capture": {"reaction": "In_Ga–O_i(-1) + h⁺ → In_Ga–O_i(0)", "centre": "attractive", "energy_released_eV": {"HSE06": 3.17, "DD-r²SCAN": 3.76, "HISS": 3.88, "r²SCAN": 2.1}, "barrier_on_the_curves_eV": {"r²SCAN": 0.01}, "Marcus's_barrier_eV": {"HSE06": 0.0, "DD-r²SCAN": 0.02, "HISS": 0.01, "r²SCAN": 0.01}, "emitted_light_eV": {"HSE06": 0.63, "DD-r²SCAN": 1.03, "HISS": 0.88, "r²SCAN": 0.16}, "its_width_at_0_K_eV": {"DD-r²SCAN": 0.53, "HISS": 0.53}, "doubts_on_the_cross_section": "In HSE06 the curves cross close to the minimum at which the coupling was taken, where a coupling that is linear in the move vanishes, so the cross-section may be off tenfold or more, mostly by being too small. An attractive centre often captures much faster through its hydrogen-like states.", "direct_multiphonon_cross_section_at_300_K_cm²": {"HSE06": 3e-15, "DD-r²SCAN": 5.6e-17, "HISS": 2.9e-16}, "its_range_among_the_hybrids_in_decades": 1.7, "in_HSE06": {"coupling_eV_per_u½Å": 0.032, "coupling_taken_at": "In_Ga–O_i(-1)", "Sommerfeld_factor_at_300_K": 28.0, "coefficient_at_300_K_cm³_per_s": 1.8e-08, "cross_section_cm²": {"150 K": 2.4e-15, "450 K": 4.1e-15}, "its_activation_energy_near_300_K_eV": 0.02}}, "agreement_between_methods": {"the_level_lies": {"in the gap's upper half": "HSE06, DD-r²SCAN, HISS and r²SCAN"}, "the_electron's_capture_is": {"not inverted": "HSE06, DD-r²SCAN, HISS and r²SCAN"}, "the_hole's_capture_is": {"inverted": "HSE06, DD-r²SCAN, HISS and r²SCAN"}, "range_of_λ_among_the_hybrids_as_percent_of_its_mean": 15}, "atoms_in_HSE06": {"orbital_that_takes_the_carrier": "By Löwdin's projections at x = 0.4 and one k-point, which can make like atoms differ, it has 49% on O1 (mostly p), 35% on O2 (mostly p) and 7% on O8 (mostly p), and 1% on the half of the atoms that is furthest from the defect.", "bonds_and_near_distances_that_change_most_Å_from_0_to_-1": ["O1–O2 1.492 → 2.158", "Ga2–O1 2.621 → 2.103", "O1–O8 2.33 → 2.15", "Ga1–O2 1.994 → 1.859", "In1–O2 2.219 → 2.109", "O6–In1 2.161 → 2.229", "Ga1–O9 1.837 → 1.903"], "columns": "atom | place at x = 0, in Å from the defect's middle | move to x = 1, in Å | moments at x = 0 and 1, in μB | Bader charges likewise", "nearest_atoms": ["In1 | -0.56 0.57 0.82 | 0.04 -0.04 -0.08 | 0.00 0.00 | 2.05 2.03", "O1 | 0.56 -0.57 -0.82 | 0.36 0.31 -0.05 | 0.00 0.63 | -0.70 -0.95", "O2 | -0.66 -1.31 -0.36 | -0.24 0.04 0.06 | 0.00 0.19 | -0.82 -1.24", "Ga1 | -0.65 -0.98 -2.33 | 0.12 0.01 0.23 | 0.00 0.00 | 2.02 2.02", "O3 | -2.59 0.54 0.43 | -0.01 0.04 0.08 | 0.00 0.00 | -1.33 -1.33", "O4 | -0.14 2.22 -0.42 | 0.00 0.04 0.00 | 0.00 0.00 | -1.33 -1.34", "O5 | 1.46 0.54 1.55 | 0.00 0.01 0.06 | 0.00 0.00 | -1.34 -1.34", "O6 | -0.67 2.17 2.27 | 0.00 -0.01 -0.02 | 0.00 0.00 | -1.34 -1.35", "O7 | -0.67 -1.08 2.28 | -0.01 -0.01 0.03 | 0.00 0.00 | -1.34 -1.35", "O8 | 2.42 0.56 -1.64 | 0.27 0.04 -0.09 | 0.00 0.16 | -1.32 -1.26", "Ga2 | 2.72 0.52 0.17 | -0.10 -0.04 -0.04 | 0.00 0.00 | 1.99 2.01", "O9 | -1.60 -2.53 -2.52 | 0.04 0.03 -0.01 | 0.00 0.00 | -1.33 -1.34"]}, "curves_in_HSE06": {"columns": "x | Q in u½Å | the cell's energy in eV above its own minimum, of In_Ga–O_i(0) | of In_Ga–O_i(-1). Brackets mark a point that the curve leaves out, as one charge's electrons are changing their state there or before it, and a dash one that wasn't obtained.", "points": ["-0.50 | -2.20 | 2.662 | (4.373)", "-0.39 | -1.74 | 1.449 | (3.163)", "-0.28 | -1.23 | 0.635 | (2.352)", "-0.18 | -0.80 | 0.236 | (1.954)", "0.00 | 0.00 | 0.000 | (1.720)", "0.20 | 0.89 | 0.196 | (1.890)", "0.40 | 1.78 | 0.635 | 1.128", "0.60 | 2.67 | 1.166 | 0.441", "0.80 | 3.56 | 1.713 | 0.098", "1.00 | 4.45 | 2.251 | 0.000", "1.23 | 5.49 | 2.874 | 0.116", "1.53 | 6.82 | 3.758 | 0.618", "1.79 | 7.95 | 4.758 | 1.463", "2.01 | 8.93 | (6.012) | 2.663"]}, "host_crystal": {"primitive_cell_Å": ["0.0000 3.0398 0.0000", "-1.3888 0.0000 5.6410", "6.1283 -1.5199 0.0022"], "supercell_matrix": [[-2, -2, -1], [-4, 1, 0], [1, -1, -2]], "nearest_image_Å": 12.6, "means_over_directions_in_r²SCAN": {"optical_permittivity": 3.78, "static_permittivity": 11.0, "mean_longitudinal_optical_phonon_meV": 80}, "masses_of_one_band_and_valley_in_HSE06": {"electron": {"density_of_states": 0.27, "harmonic_mean": 0.27}, "hole": {"density_of_states": 3.7, "harmonic_mean": 3.6}}}, "notes_on_the_results": {"notes_with_values_in_HSE06_unless_they_name_another_method": ["At the other charge's structure In_Ga–O_i(0) has a lower electronic state than the one whose values are given: by 0.10 eV in HSE06 (net spin 0 μB), 0.23 eV in DD-r²SCAN (net spin 0 μB) and 0.20 eV in HISS (net spin 0 μB).", "In_Ga–O_i(-1) is never the lowest charge (a negative U), by at least 0.10 eV: 0 and -2 are equal at 3.07 eV from the valence band's edge.", "In the search for starts this pair at 0 lay above its separated parts at every Fermi level, so there it isn't bound, and would last only while they can't move."]}, "run_times": ["HSE06 relaxation and search for lower electronic states in our DFT code, 3 runs (171 atoms): 25 to 27 s each on one H100.", "HSE06 in our DFT code: both charges' relaxations, the points of both curves, and the searches for lower electronic states (171 atoms): 232 s on one H100.", "HSE06 relaxation of the perfect supercell, and band edges in the primitive cell, in our DFT code (170 atoms): 19 s on one H200.", "HSE06 electron–phonon couplings with the band edges in our DFT code (171 atoms): 110 s on one H100.", "DD-r²SCAN in our DFT code: both charges' relaxations, the points of both curves, and the searches for lower electronic states (171 atoms): 328 s on one H100.", "DD-r²SCAN relaxation of the perfect supercell, and band edges in the primitive cell, in our DFT code (170 atoms): 17 s on one H200.", "HISS in our DFT code: both charges' relaxations, the points of both curves, and the searches for lower electronic states (171 atoms): 339 s on one H100.", "HISS relaxation of the perfect supercell, and band edges in the primitive cell, in our DFT code (170 atoms): 51 s on one H200.", "r²SCAN in our DFT code: both charges' relaxations, the points of both curves, and the searches for lower electronic states (171 atoms): 943 s on 32 vCPUs (Intel Xeon 6975P-C).", "r²SCAN relaxation of the perfect supercell, and band edges in the primitive cell, in our DFT code (170 atoms): 20 s on 32 vCPUs (AMD EPYC)."]}